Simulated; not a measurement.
{"formula": "BiCuOSe", "space_group": "P4/nmm", "property": "the elastic constants, and the bulk, shear and Young's moduli", "method": {"name": "small strains, starting from the crystal as relaxed in rVV10", "program": "VASP 6.6.1", "run_in": "rVV10", "as_run": ["VASP strained the relaxed crystal, in rVV10."], "in_general": "The cell is strained slightly along each independent direction, its atoms are relaxed, and the elastic constants are read from the stresses, in the ground state's own method and magnetic order. The moduli are Hill's means for a dense polycrystal at 0 K. They say how a perfect crystal gives at first, and nothing of when it yields or breaks. Our DFT code, VASP or ABINIT gives the forces and stresses, and our own scripts fit the constants to them. Outside our DFT code they also relax the atoms, and they correct VASP's stress for its cutoff."}, "notes": ["VASP strained the relaxed crystal, in rVV10."], "structure": {"origin_choice": 2, "cell": {"a": 3.982, "c": 9.209}, "sites": [["Bi", "2c", 0.25, 0.25, 0.3612], ["Cu", "2a", 0.75, 0.25, 0], ["O", "2b", 0.75, 0.25, 0.5], ["Se", "2c", 0.25, 0.25, 0.8257]], "relaxed_in": "rVV10", "starting_structure": "a calculated one from the Materials Project"}, "values": {"bulk_modulus_in_GPa": 75, "shear_modulus_in_GPa": 27, "Young's_modulus_in_GPa": 72}, "notes_on_the_results": {"notes": ["Elastic constants in GPa (atoms relaxed under strains of about 1%, x along a and y in the plane of a and b): C₁₁ = 133, C₁₂ = 57.0, C₁₃ = 54.3, C₃₃ = 89.1, C₄₄ = 20.4, C₆₆ = 35.5.", "A polycrystal, by Hill's mean: bulk modulus 74.6 GPa, shear modulus 26.9 GPa, Young's modulus 72.0 GPa, Poisson's ratio 0.34."]}, "run_times": {"this_calculation": ["The learned potential PET-OMat, finite-difference Hessian to precondition DFT's relaxation, 5 runs (8 atoms): 8 to 9 s each on 4 vCPUs (Intel Xeon), summing to 44 s.", "VASP, rVV10 relaxation in a fixed cell for the elastic constants, 5 runs (8 atoms, 2,312 k-points): from 5.7 min (2 steps) to 48 min (4 steps) on 16 vCPUs, summing to 2.2 h.", "VASP, rVV10 single point for the elastic constants (8 atoms, 2,312 k-points): 2.5 min on 16 vCPUs (AMD EPYC).", "Together these used 36 vCPU-hours."]}}